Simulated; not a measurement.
{"formula": "ZnMnN", "space_group": "Cm", "property": "orbital make-up of the electronic states", "method": {"name": "r²SCAN, with Löwdin's projections of the states", "program": "our DFT code", "known_error": "In our tests on 61 crystals, our DFT code and VASP agreed within 0.05 eV on a centre and 1 point on a share nine times in ten, but another choice of orbitals often changes a share by 10 to 60% of itself, and typically moves a centre by 0.1 eV, or by 0.3 for an early metal's d and 0.7 for a metal's p."}, "notes": ["Our DFT code projects the states on free atoms' orbitals, made orthogonal by Löwdin's method, and our own script averages over energy, so counts and shares are approximate.", "A shell's centre is the mean energy of the middle 80% of its filled states, over all its element's atoms, and its marks are the means around their 10% and 90% points. Its count includes its share of the bonds, so a formally empty shell has one too.", "What a shell has below the lowest energy that is counted, as in the 2s bands of N, O and F, is left out, so its count can be short.", "In our tests against measurement (in arXiv:1505.05245 and arXiv:2007.11150), r²SCAN put the d states of Zn and Cd 1.6 to 3.2 eV too high.", "Energies are from the Fermi level, and states are counted down to −12 eV, or −17 for Zn 3d. A shell may have gaps between its marks, so its centre is a mean and needn't be a level. Weight in a distant band can pull a mark far out, and the centre too.", "Densities of states are of both spins, and are converged to about 5%, except beside narrow peaks and in dips. Those at the Fermi level are averaged over about 0.1 eV, so beside a steep edge they take in its tail.", "The rest of the states lies in shells that aren't named, such as most elements' outer s, or in no orbital, as between the atoms. Most metals' empty p shells aren't projected on, so their neighbours' counts and shares take in part of that weight.", "The remaining notes are on the crystal's structure and ground state.", "r²SCAN can give a metal moments that are too large, or that the real one lacks, and can choose the wrong order."], "structure": {"cell": {"a": 4.97, "b": 2.889, "c": 5.18, "beta": 107.55}, "sites": [["Zn", "2a", 0, 0, 0], ["Mn", "2a", 0.4669, 0, 0.4251], ["N", "2a", 0.8639, 0, 0.6061]], "relaxed_in": "r²SCAN", "starting_structure": "a calculated one from the Alexandria database"}, "values": {"filled_shells": {"Zn 3d": {"electrons_per_atom": 9.9, "centre_eV": -7.43, "lower_mark_eV": -7.8, "upper_mark_eV": -6.6}, "Mn 3d": {"electrons_per_atom": 5.5, "centre_eV": -3.1, "lower_mark_eV": -5.8, "upper_mark_eV": -0.9}, "N 2p": {"electrons_per_atom": 4.3, "centre_eV": -4.54, "lower_mark_eV": -7.3, "upper_mark_eV": -1.6}}, "states_at_the_fermi_level_per_eV_per_atom": 0.37, "mean_states_per_eV_per_atom_in_ranges_from_the_fermi_level": {"−1.5 to 0 eV": 0.37, "−0.3 to 0 eV": 0.47, "0 to 0.3 eV": 0.33, "0 to 1.5 eV": 0.38}, "shares_at_the_fermi_level_percent": {"Mn 3d": 46, "N 2p": 17, "Zn 3d": 1, "the rest": 36}, "states_at_the_fermi_level_per_eV_per_atom_of_its_element": {"Zn 3d": 0.012, "Mn 3d": 0.51, "N 2p": 0.19}}, "ground_state": {"method": "r²SCAN", "program": "our DFT code", "energy_above_hull_meV_per_atom": 132, "magnetic_order": "antiferromagnetic"}, "notes_on_the_results": {"notes": ["Within 1.5 eV of the Fermi level the density of states, per eV and atom and averaged over about 0.1 eV, is highest (0.65) at +1.35 eV. Within 1.5 eV of the Fermi level it is lowest (0.16) at −1.05 eV.", "The remaining notes are on the crystal's structure and ground state.", "The crystal's relaxation began in space group P3m1 with 3 atoms in the primitive cell, and didn't keep that symmetry."]}, "run_times": {"this_property": ["Our DFT code, r²SCAN single point with density of states (6 atoms, 1,183 k-points, 8,064-point k-mesh for the density of states, spin-polarised): 1.7 min on 16 vCPUs (Intel Xeon)."]}}